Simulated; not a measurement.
{"formula": "K3Ho3ZrSe8", "space_group": "R-3m", "property": "refractive index and optical absorption", "method": {"name": "r²SCAN+rVV10 by independent particles, moved to HSE06's gap, without excitons, local fields, phonons or spin–orbit coupling", "program": "our DFT code", "known_error": "We have no test with 4f electrons held in the core, and in our tests on 54 other crystals with direct gaps over 1.2 eV, it missed the refractive index measured below the gap by 3% on average."}, "notes": ["The 4f electrons of Ho are held in the core, so every transition from or to them is missing, and the real crystal can absorb light below these onsets.", "The onsets share the error of HSE06's gap. In our tests on six semiconductors with 4f electrons in the core, HSE06's gap was narrower than the measured one, mostly an edge of absorption, by 0.35 eV on average and by up to 0.6.", "The remaining notes are on the crystal's structure and ground state.", "Ho is calculated as trivalent, with its 4f electrons held in the core, so their moment and levels are left out. Its PAW file is pslibrary's, regenerated with an added f projector that was set by agreement with VASP.", "The gap in r²SCAN+rVV10 is typically 20 to 30% too narrow, by our tests."], "structure": {"cell": {"a": 8.122, "c": 23.033}, "sites": [["K", "9d", 0.5, 0, 0.5], ["Ho", "9e", 0.5, 0, 0], ["Zr", "3a", 0, 0, 0], ["Se", "6c", 0, 0, 0.2645], ["Se", "18h", 0.1605, 0.8395, 0.0667]], "relaxed_in": "r²SCAN+rVV10", "starting_structure": "a calculated one from the Alexandria database"}, "values": {"refractive_index_at_long_wavelengths": 2.37, "electronic_permittivity": 5.63, "refractive_index_at_589_nm": 2.62, "refractive_index_at_589_nm_by_polarisation": {"across c": 2.73, "along c": 2.38}, "birefringence_at_long_wavelengths": 0.203, "birefringence_at_589_nm": 0.346, "abbe_number": null, "onset_of_direct_absorption_at_1_per_μm_eV": 2.34, "onset_above_band_gap_eV": 0.18, "onset_of_direct_absorption_at_10_per_μm_eV": 3.03, "direct_absorption_at_589_nm_per_μm": 0, "efficiency_of_an_ideal_solar_cell_0.5_μm_thick_by_direct_absorption_percent": 14.7}, "ground_state": {"method": "r²SCAN+rVV10", "program": "our DFT code", "energy_above_hull_meV_per_atom": 8, "magnetic_order_without_4f_moments": "none"}, "notes_on_the_results": {"notes": ["Every transition is moved up by 0.47 eV, which makes the least direct gap 2.16 eV, as in HSE06. That is also its band gap.", "The transition across r²SCAN+rVV10's least direct gap, at Γ, is weak: its Kane energy 2|p|²/m is 0.08 eV, as a mean over polarisations (0.12 across c and 0.00 along c). That is summed over the 2 transitions within about 0.03 eV of the lowest. The first transition at that point whose mean Kane energy is 1 eV or more lies 0.92 eV higher.", "Some polarisation reaches 1 per μm at 2.31 eV, and at 2.70 eV all of them do, a spread of 0.39 eV. By axis, it is first reached at 2.31 eV across c and 2.70 eV along c.", "Up to 9 eV, the mean ε₂, smoothed by 0.1 eV, has peaks of 5.9 at 3.4 eV, 5.2 at 4.7 eV, 6.3 at 5.8 eV and 7.2 at 6.8 eV.", "The mean index rises by 0.2612 from 656 to 486 nm, for an Abbe number of 6.2, which doesn't count, since the crystal absorbs at or near those wavelengths.", "Sunlight (AM1.5G) offers 11.3 mA/cm² above the band gap of 2.16 eV, of which a film 500 nm thick on a mirror, with no reflection at its front, absorbs 8.6. With only the radiative loss of a perfect absorber with that gap, a film's efficiency would be 14.7%."]}, "run_times": {"this_property": ["Our DFT code, HSE06 single point with band energies (15 atoms, 25 k-points, bands at 3 k-points): 3.0 min on 16 vCPUs (Intel Xeon).", "Our DFT code, r²SCAN+rVV10 single point with independent-particle optics (15 atoms, 50 k-points, 198 bands, k·p interpolation between the k-points): 1.8 min on 4 vCPUs (Intel Xeon).", "Our DFT code, r²SCAN+rVV10 single point with independent-particle optics (15 atoms, 50 k-points, 1 k-point for the optics, 49 empty bands): 70 s on 4 vCPUs (Intel Xeon).", "Together these used 60 vCPU-minutes."]}}